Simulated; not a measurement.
{"formula": "RbBaCrO4", "space_group": "Pnma", "property": "electric field gradients and quadrupole couplings", "method": {"name": "r²SCAN+U (U = 1 eV on Cr)", "program": "dft", "known_error": "In our tests on 74 crystals, none a known magnet or with a U, 83 quadrupole couplings lay typically 10% from the measured ones, but small ones can be far off, and in four salts with nearly degenerate d orbitals Fe's Mössbauer splittings were mostly 1.6 to 3 times too large."}, "notes": ["The gradients are for atoms at rest. Vzz is the tensor's principal value of largest size. A coupling is the size of eQVzz/h, for the isotope's tabulated quadrupole moment Q (Stone, IAEA, INDC(NDS)-0833, 2021). A site's number counts its element's sites in the structure's order.", "The gradients are those of the magnetic state, whose order, uneven filling of the orbitals or slight distortion can give a site a gradient or an asymmetry that the structure's symmetry forbids. Where it makes a site's atoms differ, the largest is given. An NQR line leaves out the hyperfine field of that order, which would split it.", "The remaining notes are on the crystal's structure and ground state.", "r²SCAN+U can choose the wrong magnetic order, or give one to a crystal that really has none."], "caution": "Some of these results are doubtful; see the notes after them.", "structure": {"cell": {"a": 7.884, "b": 5.899, "c": 10.393}, "sites": [["Rb", "4c", 0.1552, 0.25, 0.084], ["Ba", "4c", 0.4937, 0.25, 0.8069], ["Cr", "4c", 0.2293, 0.25, 0.4167], ["O", "4c", 0.0152, 0.25, 0.4259], ["O", "4c", 0.3007, 0.25, 0.5717], ["O", "8d", 0.2027, 0.5156, 0.8365]], "relaxed_in": "r²SCAN+U (U = 1 eV on Cr)", "starting_structure": "a guess, made by putting other elements into another crystal's structure, and relaxing or resizing it with learned potentials"}, "values": {"sites": {"Rb": {"Vzz_1e21_V_per_m2": 2.62, "asymmetry": 0.47, "Vzz_axis": "at 55° to its shortest bond (to O)", "isotope": "87Rb", "quadrupole_coupling_size_MHz": 8.45, "highest_NQR_line_MHz": 4.38}, "Ba": {"Vzz_1e21_V_per_m2": -10.9, "asymmetry": 0.68, "isotope": "137Ba", "quadrupole_coupling_size_MHz": 62.1, "highest_NQR_line_MHz": 33.4}, "Cr": {"Vzz_1e21_V_per_m2": 9.61, "asymmetry": 0.15, "isotope": "53Cr", "quadrupole_coupling_size_MHz": 34.9, "highest_NQR_line_MHz": 17.5}, "O1": {"Vzz_1e21_V_per_m2": -4.24, "asymmetry": 0.49, "isotope": "17O", "quadrupole_coupling_size_MHz": 2.62, "highest_NQR_line_MHz": 0.754}, "O2": {"Vzz_1e21_V_per_m2": -4.69, "asymmetry": 0.65, "isotope": "17O", "quadrupole_coupling_size_MHz": 2.9, "highest_NQR_line_MHz": 0.813}, "O3": {"Vzz_1e21_V_per_m2": -3.96, "asymmetry": 0.82, "isotope": "17O", "quadrupole_coupling_size_MHz": 2.45, "highest_NQR_line_MHz": 0.667}}}, "ground_state": {"method": "r²SCAN+U", "program": "dft", "energy_above_hull_meV_per_atom": 0, "magnetic_order": "ferromagnetic", "kind_of_order_is_decided_in_this_method": false}, "notes_on_the_results": {"notes": ["Where the asymmetry is near 1, Vzz's sign and axis say little.", "The remaining notes are on the crystal's structure and ground state.", "The magnetic order is undecided, since the lowest states are too close to rank with confidence.", "The gap depends on the order: in r²SCAN+U and on the same k-points, another state, with opposed spins and no net moment, has a gap that is 0.29 eV wider.", "The electrons with a U may settle in several states, and this is the lowest that a search found in this cell.", "In our tests on oxides of tetravalent or pentavalent Cr, so narrow a gap in r²SCAN with a U was typically a quarter of HSE06's. So it may be several times too narrow, though the only one that we could set against measurement was too wide."]}, "run_times": {"this_property": ["r²SCAN+U single point with electric field gradients (28 atoms, 96 k-points, spin-polarised): 59 s on 16 vCPUs (Intel Xeon)."]}}